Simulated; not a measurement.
{"material": "amorphous SiO₂/largely crystalline HfO₂ with an oxide layer of 75% Zr and 25% Nb", "family": "dipole layers between amorphous silica and largely crystalline hafnia", "design": {"dopant": "Nb", "codopant": "Zr", "share": 75}, "added_cations_1e14_per_cm2": {"Nb": 1.81, "Zr": 5.44}, "method": "Learned potentials made this structure. NEP89 quenched the two films, and PET-MAD relaxed them, and then, with every mass set to 25 u, melted the middle of the stack at 5000 K, held it at 3200 K for 4.5 ps, cooled it to 1400 K in 9 ps and then to 100 K, and relaxed it. r²SCAN at 500 eV (PAW, Γ point, dipole correction) then relaxed it for up to 12 steps, towards 0.12 eV/Å. Atoms tagged 0 stayed where the potentials put them, and those tagged 2 moved as one body. The undoped stacks' and crystalline oxides' values were calculated beforehand in the DFT code, with the same PAW files. A threshold shift is the vacuum step of a blank, which is the same stack with a layer of HfO₂, less this stack's.", "check_against_measurements": "This method missed its check: for six elements, differences between mean shifts were 0.32 V off, where 0.25 was allowed and predicting no change gives 0.44. That supports a large change's direction, and not its size. The other quantities are unchecked. No measured shift was compared for Nb. No measured shift was compared for Zr.", "limits": "There is no silicon channel, gate metal or fixed charge, and the layer was put at the interface by hand. The potentials have no explicit long-range electrostatics. PET-MAD's energies favour large dipoles more than r²SCAN's do, so it probably exaggerates differences between layers. The slab's free faces can set its gap. The melt's height is fixed by an assumed volume for each oxide, which the added thickness mostly repeats.", "note": "This is one small glass. Its step scatters from glass to glass by 0.6 to 1.2 V, depending on the layer, so only the mean of many is a prediction. A state's shares are as the DFT code divides it among the atoms, and another division would give other shares.", "zero_of_the_shifts": "The blank only adds HfO₂ to HfO₂, which should shift nothing, yet its vacuum step lies 0.26 ± 0.05 V from that of the stack with no layer, for an unknown cause. So the zero of these shifts is unsure by about that much, and those from the blank were mostly more negative than the measured ones. This layer's mean shift is negative from the blank and positive from the stack with no layer, so the calculation doesn't show which way it moves a threshold.", "threshold_shift_of_all_cells_V": {"mean": -0.087, "standard_error": 0.065, "cells": 128, "mean_from_the_stack_with_no_layer": 0.178}, "r2SCAN": {"vacuum_step_hafnia_less_silica_eV": -1.16, "slab_gap_eV": 3.462, "highest_filled_state_shares": {"O": 0.94, "Si": 0.0, "Hf": 0.05, "Zr": 0.01, "Nb": 0.0}, "lowest_empty_state_shares": {"O": 0.35, "Si": 0.01, "Hf": 0.08, "Zr": 0.09, "Nb": 0.47}, "threshold_shift_V": 0.613, "largest_force_left_eV_per_angstrom": 0.117, "dopants": {"Nb": {"effective_coordination_number": 4.3, "oxygen_bond_angstrom": 1.884, "share_of_its_oxygens_on_Si": 0.11, "share_of_its_oxygens_on_Hf": 0.67}, "Zr": {"effective_coordination_number": 4.96, "oxygen_bond_angstrom": 2.061, "share_of_its_oxygens_on_Si": 0.32, "share_of_its_oxygens_on_Hf": 0.5}}, "Si_O_Si_bridges": 44, "oxygens_on_one_Si": 8, "O_O_bonds": 0}, "structure_from_the_learned_potentials": {"cell_angstrom": [10.5, 10.5, 29.0], "elements": "O O Si Si O O O O O Si O O O Si Si Si O O Si O Si O O Si O Si O Si O O O O O O O Si Si O Si O Si Si Si O O O Si Si O Si O O O O Si O O Si O O O O O O Si O O O O O Si O Hf O O O O Hf Hf Hf O O O O O Hf O Hf O Hf O O O O Hf Hf O O Hf O O O Hf Hf Hf O O O O Hf O O Hf O O Hf Hf O O O O O O O O Hf O Hf O O O O Hf O O O Hf Hf O Hf O O Hf O O O Zr O Zr O O Zr O Zr Zr Nb O O O Zr O O Nb O O O O O O", "tags": "0101110001010011111010110011101101100000001000010100000110111011010100112212122211112121211122221212111212221122211211221221111211121221222112121111111111111111111111111", "positions_angstrom": [[4.548, 9.423, 6.073], [9.864, 3.517, 9.106], [1.286, 8.733, 8.682], [0.603, 2.546, 9.543], [3.948, 10.327, 14.625], [3.502, 0.516, 10.201], [8.358, 1.677, 8.243], [8.595, 7.397, 7.537], [8.01, 4.345, 7.348], [4.076, 6.844, 10.023], [7.079, 8.586, 5.584], [0.263, 1.737, 10.878], [4.397, 6.359, 8.46], [4.321, 5.8, 6.964], [5.746, 8.023, 12.275], [4.971, 0.274, 13.374], [8.814, 8.461, 9.951], [10.13, 6.019, 15.068], [9.582, 5.663, 11.42], [0.946, 1.65, 8.225], [9.362, 7.264, 8.977], [2.76, 8.645, 7.995], [5.927, 1.206, 9.465], [4.413, 3.093, 12.072], [8.089, 6.135, 5.357], [7.242, 4.876, 6.004], [7.336, 8.158, 12.184], [4.37, 1.682, 9.515], [4.269, 1.621, 12.753], [6.336, 0.711, 5.101], [5.292, 7.462, 13.748], [2.921, 5.85, 10.572], [6.229, 2.314, 7.141], [5.334, 6.944, 11.09], [2.97, 3.893, 12.303], [0.662, 1.818, 6.615], [0.393, 9.435, 6.008], [3.767, 2.085, 8.075], [6.037, 2.273, 5.543], [2.039, 2.406, 6.039], [8.977, 3.139, 7.812], [6.831, 1.205, 8.141], [2.782, 9.685, 10.76], [0.237, 0.528, 5.708], [6.647, 10.227, 7.52], [4.456, 2.57, 5.402], [3.451, 2.866, 6.658], [8.812, 8.425, 11.588], [1.895, 8.942, 5.566], [2.075, 4.577, 11.083], [9.952, 2.892, 6.53], [6.951, 3.549, 5.032], [3.434, 4.455, 6.94], [9.718, 8.455, 5.414], [8.378, 7.651, 5.949], [4.449, 2.984, 10.463], [1.845, 3.551, 9.861], [3.227, 8.516, 6.421], [9.377, 9.802, 12.17], [0.578, 4.978, 11.671], [2.44, 9.691, 12.326], [3.613, 6.975, 6.093], [6.387, 0.713, 13.935], [3.55, 8.349, 10.279], [6.135, 9.835, 6.023], [9.123, 5.908, 9.865], [0.512, 7.299, 8.859], [1.778, 6.69, 16.117], [0.296, 9.447, 7.621], [5.799, 5.492, 6.398], [7.461, 3.607, 12.711], [1.335, 9.575, 10.031], [1.46, 0.122, 22.439], [5.295, 8.876, 21.96], [3.628, 5.209, 14.523], [0.092, 0.126, 23.912], [9.254, 6.939, 19.867], [9.297, 1.872, 23.539], [1.459, 7.122, 22.438], [9.297, 8.87, 23.542], [1.672, 5.368, 18.418], [6.435, 3.678, 20.394], [8.771, 0.614, 16.775], [8.617, 1.577, 19.237], [5.34, 7.125, 23.918], [7.731, 7.265, 18.594], [8.152, 0.122, 23.967], [5.244, 5.412, 19.895], [2.572, 1.872, 22.155], [0.042, 5.384, 19.718], [3.998, 3.806, 19.544], [5.133, 9.553, 12.284], [0.092, 7.125, 23.912], [8.152, 3.622, 23.966], [4.044, 8.87, 23.543], [6.708, 7.122, 22.444], [7.674, 3.494, 14.324], [0.044, 5.378, 21.954], [2.36, 3.386, 18.358], [7.82, 1.872, 22.156], [3.986, 7.011, 19.54], [5.95, 0.411, 16.628], [7.756, 3.544, 18.795], [1.459, 3.622, 22.438], [4.986, 8.939, 19.832], [8.151, 7.121, 23.968], [5.34, 0.124, 23.916], [7.821, 5.373, 22.155], [0.368, 8.946, 14.883], [4.926, 1.828, 19.864], [7.822, 8.871, 22.156], [5.34, 3.624, 23.918], [4.044, 5.371, 23.544], [6.452, 0.068, 20.255], [3.957, 0.096, 20.113], [4.045, 1.871, 23.545], [7.398, 0.155, 18.334], [8.746, 9.228, 19.013], [0.045, 8.876, 21.955], [5.294, 5.377, 21.96], [1.277, 7.172, 20.269], [0.092, 3.623, 23.91], [2.899, 3.623, 23.966], [4.297, 6.79, 16.751], [8.066, 2.294, 12.004], [10.41, 1.934, 19.866], [6.316, 2.013, 18.501], [6.709, 0.121, 22.444], [3.535, 9.103, 17.927], [9.306, 3.81, 20.062], [3.595, 1.729, 18.087], [2.9, 0.122, 23.966], [8.618, 4.751, 15.847], [0.044, 1.877, 21.953], [2.573, 8.872, 22.152], [1.306, 3.517, 20.239], [9.296, 5.372, 23.54], [6.708, 3.622, 22.444], [5.293, 1.877, 21.96], [2.624, 7.215, 18.02], [0.642, 2.24, 17.97], [2.899, 7.122, 23.965], [10.491, 8.748, 19.817], [2.572, 5.372, 22.154], [9.72, 7.154, 12.068], [7.88, 3.127, 16.775], [3.885, 0.208, 16.835], [5.82, 3.808, 12.517], [1.873, 10.16, 14.153], [0.739, 8.208, 17.865], [0.781, 0.093, 20.2], [9.672, 1.2, 12.457], [6.334, 8.778, 18.297], [7.387, 1.539, 15.456], [1.628, 4.894, 15.174], [5.026, 6.228, 15.173], [8.388, 4.861, 12.183], [1.874, 0.472, 16.111], [0.9, 1.281, 13.791], [0.056, 1.57, 15.97], [9.172, 5.166, 17.821], [6.744, 5.625, 15.556], [10.438, 7.64, 16.108], [6.654, 5.418, 18.47], [10.452, 3.552, 15.455], [9.103, 1.269, 14.469], [2.479, 3.744, 16.403], [8.695, 7.658, 16.731], [6.457, 7.179, 20.345]]}, "structure_after_r2SCAN": {"cell_angstrom": [10.5, 10.5, 29.0], "elements": "O O Si Si O O O O O Si O O O Si Si Si O O Si O Si O O Si O Si O Si O O O O O O O Si Si O Si O Si Si Si O O O Si Si O Si O O O O Si O O Si O O O O O O Si O O O O O Si O Hf O O O O Hf Hf Hf O O O O O Hf O Hf O Hf O O O O Hf Hf O O Hf O O O Hf Hf Hf O O O O Hf O O Hf O O Hf Hf O O O O O O O O Hf O Hf O O O O Hf O O O Hf Hf O Hf O O Hf O O O Zr O Zr O O Zr O Zr Zr Nb O O O Zr O O Nb O O O O O O", "tags": "0101110001010011111010110011101101100000001000010100000110111011010100112212122211112121211122221212111212221122211211221221111211121221222112121111111111111111111111111", "positions_angstrom": [[4.548, 9.423, 6.073], [9.877, 3.521, 9.097], [1.286, 8.733, 8.682], [0.66, 2.602, 9.516], [4.166, 10.346, 14.538], [3.502, 0.566, 10.191], [8.358, 1.677, 8.243], [8.595, 7.397, 7.537], [8.01, 4.345, 7.348], [4.147, 6.881, 10.016], [7.079, 8.586, 5.584], [0.428, 1.801, 10.87], [4.397, 6.359, 8.46], [4.321, 5.8, 6.964], [5.86, 8.069, 12.231], [5.148, 0.338, 13.286], [8.842, 8.492, 9.909], [10.468, 5.966, 14.86], [9.643, 5.698, 11.402], [0.946, 1.65, 8.225], [9.367, 7.265, 8.97], [2.76, 8.645, 7.995], [5.937, 1.222, 9.47], [4.487, 3.146, 12.044], [8.089, 6.135, 5.357], [7.242, 4.876, 6.004], [7.453, 8.164, 12.162], [4.386, 1.717, 9.512], [4.359, 1.663, 12.703], [6.336, 0.711, 5.101], [5.414, 7.522, 13.706], [2.981, 5.92, 10.612], [6.229, 2.314, 7.141], [5.424, 6.985, 11.058], [3.009, 3.93, 12.286], [0.662, 1.818, 6.615], [0.393, 9.435, 6.008], [3.767, 2.085, 8.075], [6.037, 2.273, 5.543], [2.039, 2.406, 6.039], [8.977, 3.139, 7.812], [6.831, 1.205, 8.141], [2.854, 9.692, 10.714], [0.237, 0.528, 5.708], [6.647, 10.227, 7.52], [4.456, 2.57, 5.402], [3.451, 2.866, 6.658], [8.908, 8.459, 11.544], [1.895, 8.942, 5.566], [2.126, 4.624, 11.04], [9.952, 2.892, 6.53], [6.951, 3.549, 5.032], [3.434, 4.455, 6.94], [9.718, 8.455, 5.414], [8.378, 7.651, 5.949], [4.468, 3.04, 10.432], [1.891, 3.646, 9.779], [3.227, 8.516, 6.421], [9.484, 9.838, 12.098], [0.631, 4.996, 11.627], [2.598, 9.633, 12.284], [3.613, 6.975, 6.093], [6.554, 0.835, 13.816], [3.676, 8.407, 10.205], [6.135, 9.835, 6.023], [9.12, 5.918, 9.862], [0.512, 7.299, 8.859], [2.104, 6.617, 15.935], [0.296, 9.447, 7.621], [5.799, 5.492, 6.398], [7.556, 3.628, 12.67], [1.38, 9.55, 10.041], [1.796, 0.059, 22.242], [5.631, 8.813, 21.763], [4.036, 5.101, 14.418], [0.428, 0.063, 23.715], [9.604, 6.895, 19.73], [9.634, 1.809, 23.343], [1.796, 7.059, 22.241], [9.634, 8.807, 23.345], [1.991, 5.296, 18.244], [6.76, 3.583, 20.197], [9.004, 0.541, 16.618], [8.949, 1.493, 19.089], [5.676, 7.062, 23.721], [8.102, 7.182, 18.428], [8.488, 0.059, 23.771], [5.589, 5.359, 19.701], [2.908, 1.809, 21.959], [0.366, 5.323, 19.531], [4.34, 3.778, 19.338], [5.3, 9.618, 12.199], [0.429, 7.062, 23.716], [8.488, 3.56, 23.77], [4.381, 8.808, 23.346], [7.045, 7.059, 22.248], [7.768, 3.488, 14.279], [0.381, 5.315, 21.758], [2.677, 3.341, 18.166], [8.156, 1.809, 21.959], [4.323, 6.952, 19.403], [6.186, 0.309, 16.505], [8.124, 3.474, 18.628], [1.796, 3.559, 22.242], [5.326, 8.858, 19.634], [8.488, 7.058, 23.772], [5.677, 0.061, 23.72], [8.157, 5.31, 21.958], [0.614, 8.91, 14.74], [5.299, 1.821, 19.634], [8.159, 8.808, 21.959], [5.677, 3.561, 23.722], [4.38, 5.308, 23.348], [6.808, 0.019, 20.071], [4.346, 0.062, 19.811], [4.381, 1.808, 23.348], [7.728, 0.05, 18.177], [9.097, 9.145, 18.81], [0.382, 8.813, 21.759], [5.63, 5.314, 21.764], [1.631, 7.115, 20.063], [0.428, 3.56, 23.714], [3.236, 3.56, 23.77], [4.612, 6.61, 16.702], [8.204, 2.366, 11.911], [10.744, 1.862, 19.683], [6.676, 1.985, 18.235], [7.046, 0.058, 22.248], [3.832, 8.995, 17.75], [9.647, 3.74, 19.901], [3.93, 1.731, 17.898], [3.236, 0.059, 23.77], [8.952, 4.765, 15.69], [0.381, 1.814, 21.757], [2.91, 8.809, 21.955], [1.649, 3.448, 20.053], [9.632, 5.309, 23.344], [7.045, 3.56, 22.248], [5.63, 1.814, 21.764], [2.932, 7.126, 17.888], [0.931, 2.235, 17.792], [3.235, 7.059, 23.769], [10.839, 8.69, 19.625], [2.908, 5.309, 21.957], [9.839, 7.2, 12.0], [8.419, 3.078, 16.632], [4.134, 0.146, 16.719], [5.92, 3.835, 12.438], [2.081, 10.174, 14.092], [1.068, 8.142, 17.687], [1.132, 0.032, 20.01], [9.786, 1.229, 12.398], [6.677, 8.677, 18.118], [7.567, 1.545, 15.401], [1.964, 4.828, 14.935], [5.346, 6.201, 15.079], [8.466, 4.929, 12.217], [2.084, 0.462, 16.03], [1.05, 1.252, 13.714], [0.261, 1.594, 15.842], [9.548, 5.176, 17.676], [7.1, 5.693, 15.43], [10.768, 7.564, 15.937], [7.022, 5.333, 18.297], [10.751, 3.547, 15.235], [9.252, 1.328, 14.368], [2.748, 3.682, 16.204], [9.026, 7.556, 16.55], [6.811, 7.108, 20.155]]}, "run_times": ["melt and quench of 2 cells with the learned potential PET-MAD, 64 runs (169 atoms): 2,537 to 5,374 s each on 4 vCPUs (AMD EPYC, Intel Xeon).", "r²SCAN relaxation, 128 runs (169 atoms): 93 to 1,081 s each on 16 vCPUs (AMD EPYC, Intel Xeon).", "HSE06 single point, 4 runs (169 atoms): 486 to 819 s each on 16 vCPUs (AMD EPYC, Intel Xeon)."]}